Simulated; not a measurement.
{"formula": "CuNbTe2", "space_group": "P2_1/m", "property": "plasma frequency and Fermi velocity", "method": {"name": "r²SCAN", "program": "The DFT code and BoltzTraP2 26.3.1", "known_error": "In our tests on 28 metals, its plasma frequencies missed the measured ones by 13% in the median and were mostly too high, most of all in the magnets Fe and FeSn, at 1.7 and 2.6 times the measured."}, "notes": ["BoltzTraP2 interpolated the bands from 832 irreducible k-points. The sums over the Fermi surface are at 300 K, without spin–orbit coupling. The plasma frequency is Drude's, unscreened. All electrons are taken to have one mean free path λ, which isn't calculated. Correlations that make electrons heavier are left out."], "structure": {"cell": {"a": 6.784, "b": 3.851, "c": 7.32, "beta": 108.39}, "sites": [["Cu", "2e", 0.1032, 0.25, 0.0921], ["Nb", "2e", 0.3263, 0.25, 0.506], ["Te", "2e", 0.506, 0.25, 0.2134], ["Te", "2e", 0.9942, 0.25, 0.7089]], "relaxed_in": "r²SCAN", "starting_structure": "a calculated one from the Materials Project"}, "values": {"plasma_frequency_eV": 2.01, "rms_fermi_velocity_1e5_m_per_s": 3.21, "resistivity_times_mean_free_path_1e-16_ohm_m2": 41.4, "lowest_plasma_frequency_eV": 1.4, "highest_plasma_frequency_eV": 2.45, "resistivity_times_mean_free_path_along_best_axis_1e-16_ohm_m2": 28.3, "resistivity_times_mean_free_path_along_worst_axis_1e-16_ohm_m2": 73.9}, "ground_state": {"method": "r²SCAN", "program": "dft", "energy_above_hull_meV_per_atom": 24, "magnetic_order": "none"}, "notes_on_the_results": {"notes": ["The plasma frequency is 2.45 eV at 34° from the normal to the bc plane, 2.05 along b and 1.40 at 34° from c, with a root mean square of 2.01.", "The resistivity times λ is 28.3 × 10⁻¹⁶ Ω m² at 30° from the normal to the bc plane, 42.5 along b and 73.9 at 30° from c, with a harmonic mean of 41.4."]}, "run_times": {"this_property": ["r²SCAN single point with band energies, 5 runs (8 atoms, 240 k-points): from 10 s (bands at 113 k-points) to 52 s (bands at 832 k-points) on 16 vCPUs (Intel Xeon), summing to 2.0 min.", "BoltzTraP2, band interpolation and Boltzmann transport, 3 runs (8 atoms, 4 bands): from 3 s (113 irreducible k-points) to 6 s (832 irreducible k-points) on 4 vCPUs (AMD EPYC), summing to 12 s.", "Together these used 34 vCPU-minutes."]}}